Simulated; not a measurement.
{"material": "β-Ga₂O₃/β-Al₀.₂₅Ga₁.₇₅O₃ on β-Al₀.₇₅Ga₁.₂₅O₃(001)", "family": "junctions of β-Ga₂O₃'s alloys", "design": {"substrate": "beta-Al0.75Ga1.25O3", "face": "001", "first": "beta-Ga2O3", "second": "beta-Al0.25Ga1.75O3"}, "junction": "β-Ga₂O₃/β-Al₀.₂₅Ga₁.₇₅O₃ on β-Al₀.₇₅Ga₁.₂₅O₃(001)", "structure": "β-gallia", "substrate": "β-Al₀.₇₅Ga₁.₂₅O₃", "face": "(001)", "method": {"program": "dft", "version": "0.2.0 for most permittivities and relaxations of superlattices", "settings": "PAW at 520 eV. Each layer is relaxed in r²SCAN as a strained bulk crystal. Its band edges are those of a dielectric-dependent hybrid, which is PBE0 with its share of exact exchange set once to the inverse of the layer's electronic permittivity in r²SCAN. r²SCAN adds the shifts from a finer k-mesh and from spin–orbit coupling. The potentials at the atoms of an r²SCAN superlattice line up the two layers, whose middles are held while the interfaces relax, and the barriers are the mean of its two interfaces'."}, "check_against_measurements": {"summary": "The barrier for electrons was compared with 10 measured junctions of β-(Al,Ga)₂O₃ on β-Ga₂O₃ (Bhuiyan et al., 2020, 2021 and 2023; Wakabayashi et al., 2018), each a valence offset from photoemission plus measured gaps, with up to 52% Al, which was rounded to eighths. Its mean error was 0.07 eV in a value and 0.12 eV in a change between two junctions, but nine of the ten come from one laboratory and are uncertain by 0.15 to 0.2 eV, and four are on (100), which isn't offered here since its calculated value depends by up to 0.2 eV on where the alloy's cell is cut. The barrier for holes, on which the type of alignment rests, failed its check, and the face's effect, alloys with In or more Al, other substrates and the gaps are unchecked.", "properties": {"barrier for electrons": {"bar": "met", "least_change_taken_as_resolved": "0.2 eV"}}, "failed": {"barrier for holes": "an error in a change of 0.133 eV, against a bar of 0.06 and 0.125 for predicting no change"}}, "warnings": "An alloy is one small ordered cell, the interfaces are undoped, and the atoms don't vibrate. Whether a layer could be grown, or would relax its strain, separate or take another structure, is untested.", "definitions": "The barrier for electrons is the second layer's conduction edge less the first's, and that for holes is the first's valence edge less the second's. Of the four methods, the last is the result, and the only one that the check against measurements speaks of. The substrate only sets the lattice in the plane. Strain is positive under tension, against a lattice that in an alloy is interpolated linearly between calculated ones.", "barriers_from_the_first_layer_into_the_second_eV": {"r²SCAN": {"electrons": 0.172, "holes": -0.041}, "HSE06": {"electrons": 0.162, "holes": -0.048}, "dielectric-dependent hybrid": {"electrons": 0.194, "holes": 0.004}, "that hybrid with spin–orbit coupling": {"electrons": 0.193, "holes": 0.004}}, "calculated_alignment": "between straddling and staggered, as one barrier is under 0.1 eV", "layers": [{"material": "β-Ga₂O₃", "is_an_ordered_model_of_an_alloy": false, "strains_along_the_cell_vectors_in_the_plane_percent": [-1.37, -1.58], "principal_strains_in_the_plane_percent": [-1.58, -1.37], "strain_along_the_growth_percent": 0.97, "mean_bonds_A": {"Ga–O": 1.984, "Ga–O in tetrahedra": 1.837}, "electronic_permittivity_r2scan": 3.76, "share_of_exact_exchange": 0.266, "orbitals_of_the_edges_r2scan": {"valence": {"O 2p": 0.986, "Ga 3d": 0.007}, "conduction": {"O 2s": 0.322, "O 2p": 0.009, "Ga 4s": 0.651, "Ga 4p": 0.017}}, "gap_eV": {"r²SCAN": 3.164, "HSE06": 4.322, "dielectric-dependent hybrid": 5.209, "that hybrid with spin–orbit coupling": 5.21}, "structure_before_relaxing_A": {"symbols": ["O", "O", "O", "O", "O", "O", "O", "O", "O", "O", "O", "O", "Ga", "Ga", "Ga", "Ga", "Ga", "Ga", "Ga", "Ga"], "cell": [[12.086, 0.0, 0.0], [0.0, 2.991, 0.0], [-1.399046, 0.0, 5.691607]], "positions": [[1.840295, 0.0, 0.626077], [7.883295, 1.4955, 0.626077], [5.635101, 0.0, 1.462743], [11.678101, 1.4955, 1.462743], [9.383739, 0.0, 2.487232], [3.340739, 1.4955, 2.487232], [1.303215, 0.0, 3.204375], [7.346215, 1.4955, 3.204375], [5.051853, 0.0, 4.228864], [-0.991147, 1.4955, 4.228864], [8.846659, 0.0, 5.06553], [2.803659, 1.4955, 5.06553], [7.53746, 0.0, 1.787165], [1.49446, 1.4955, 1.787165], [3.149494, 0.0, 3.904442], [9.192494, 1.4955, 3.904442], [10.711456, 0.0, 1.166779], [4.668456, 1.4955, 1.166779], [-0.024502, 0.0, 4.524828], [6.018498, 1.4955, 4.524828]]}, "structure_after_relaxing_A": {"symbols": ["O", "O", "O", "O", "O", "O", "O", "O", "O", "O", "O", "O", "Ga", "Ga", "Ga", "Ga", "Ga", "Ga", "Ga", "Ga"], "cell": [[12.086, 0.0, 0.0], [0.0, 2.991, 0.0], [-1.382081, 0.0, 5.695658]], "positions": [[1.874314, 0.0, 0.633023], [7.917314, 1.4955, 0.633023], [5.635265, 0.0, 1.439405], [11.678265, 1.4955, 1.439405], [9.398307, -0.0, 2.49823], [3.355307, 1.4955, 2.49823], [1.305612, 0.0, 3.197428], [7.348612, 1.4955, 3.197428], [5.068653, -0.0, 4.256253], [-0.974347, 1.4955, 4.256253], [8.829605, -0.0, 5.062635], [2.786605, 1.4955, 5.062635], [7.519943, -0.0, 1.80161], [1.476943, 1.4955, 1.80161], [3.183976, 0.0, 3.894048], [9.226976, 1.4955, 3.894048], [10.671708, 0.0, 1.14091], [4.628708, 1.4955, 1.14091], [0.03221, 0.0, 4.554748], [6.07521, 1.4955, 4.554748]]}}, {"material": "β-Al₀.₂₅Ga₁.₇₅O₃", "is_an_ordered_model_of_an_alloy": true, "strains_along_the_cell_vectors_in_the_plane_percent": [-0.92, -1.06], "principal_strains_in_the_plane_percent": [-1.06, -0.92], "strain_along_the_growth_percent": 0.6, "mean_bonds_A": {"Al–O": 1.934, "Ga–O": 1.985, "Ga–O in tetrahedra": 1.839}, "electronic_permittivity_r2scan": 3.65, "share_of_exact_exchange": 0.274, "orbitals_of_the_edges_r2scan": {"valence": {"O 2p": 0.985, "Ga 3d": 0.007}, "conduction": {"O 2s": 0.317, "O 2p": 0.027, "Al 3s": 0.038, "Ga 4s": 0.602, "Ga 4p": 0.016}}, "gap_eV": {"r²SCAN": 3.295, "HSE06": 4.436, "dielectric-dependent hybrid": 5.407, "that hybrid with spin–orbit coupling": 5.407}, "structure_before_relaxing_A": {"symbols": ["O", "O", "O", "O", "O", "O", "O", "O", "O", "O", "O", "O", "Al", "Ga", "Ga", "Ga", "Ga", "Ga", "Ga", "Ga"], "cell": [[12.086, 0.0, 0.0], [0.0, 2.991, 0.0], [-1.39211, 0.0, 5.650624]], "positions": [[1.841058, 0.0, 0.621569], [7.884058, 1.4955, 0.621569], [5.636884, 0.0, 1.45221], [11.679884, 1.4955, 1.45221], [9.38677, 0.0, 2.469323], [3.34377, 1.4955, 2.469323], [1.30712, 0.0, 3.181301], [7.35012, 1.4955, 3.181301], [5.057006, 0.0, 4.198413], [-0.985994, 1.4955, 4.198413], [8.852832, 0.0, 5.029055], [2.809832, 1.4955, 5.029055], [7.539637, 0.0, 1.774296], [1.496637, 1.4955, 1.774296], [3.154253, 0.0, 3.876328], [9.197253, 1.4955, 3.876328], [10.712877, 0.0, 1.158378], [4.669877, 1.4955, 1.158378], [-0.018987, 0.0, 4.492246], [6.024013, 1.4955, 4.492246]]}, "structure_after_relaxing_A": {"symbols": ["O", "O", "O", "O", "O", "O", "O", "O", "O", "O", "O", "O", "Al", "Ga", "Ga", "Ga", "Ga", "Ga", "Ga", "Ga"], "cell": [[12.086, 0.0, 0.0], [0.0, 2.991, 0.0], [-1.387835, 0.0, 5.650809]], "positions": [[1.85466, 0.0, 0.615514], [7.867719, 1.4955, 0.678822], [5.703225, 0.0, 1.455177], [11.667403, 1.4955, 1.429832], [9.335445, -0.0, 2.438894], [3.36895, 1.4955, 2.47609], [1.312607, -0.0, 3.176757], [7.333702, 1.4955, 3.132539], [5.085658, 0.0, 4.227465], [-1.005068, 1.4955, 4.196901], [8.794591, -0.0, 5.011531], [2.812464, 1.4955, 5.047173], [7.520319, 0.0, 1.791539], [1.484265, 1.4955, 1.780998], [3.199385, 0.0, 3.879684], [9.195247, 1.4955, 3.841605], [10.659248, -0.0, 1.130581], [4.691093, 1.4955, 1.163034], [0.006674, 0.0, 4.498209], [6.094059, 1.4955, 4.535748]]}}], "superlattice": {"thicknesses_A": {"β-Al₀.₂₅Ga₁.₇₅O₃": 14.1, "β-Ga₂O₃": 14.2}, "atoms_held": [1, 4, 7, 10, 13, 16, 19, 21, 23, 25, 26, 28, 31, 34, 37, 39, 41, 44, 46, 48, 51, 53, 54, 56, 58, 60, 63, 66, 69, 72, 75, 78, 80, 82, 85, 88, 91, 93, 95, 98], "structure_before_relaxing_A": {"symbols": ["O", "O", "O", "O", "O", "O", "O", "O", "O", "O", "O", "O", "O", "O", "O", "O", "O", "O", "O", "O", "O", "O", "O", "O", "O", "O", "O", "O", "O", "O", "Al", "Al", "Al", "Ga", "Ga", "Ga", "Ga", "Ga", "Ga", "Ga", "Ga", "Ga", "Ga", "Ga", "Ga", "Ga", "Ga", "Ga", "Ga", "Ga", "O", "O", "O", "O", "O", "O", "O", "O", "O", "O", "O", "O", "O", "O", "O", "O", "O", "O", "O", "O", "O", "O", "O", "O", "O", "O", "O", "O", "O", "O", "Ga", "Ga", "Ga", "Ga", "Ga", "Ga", "Ga", "Ga", "Ga", "Ga", "Ga", "Ga", "Ga", "Ga", "Ga", "Ga", "Ga", "Ga", "Ga", "Ga"], "cell": [[12.086, 0.0, 0.0], [0.0, 2.991, 0.0], [5.16121, 0.0, 28.366168]], "positions": [[1.85466, 0.0, 0.615514], [12.552825, 0.0, 6.266323], [11.16499, 0.0, 11.917132], [7.867719, 1.4955, 0.678822], [6.479884, 1.4955, 6.329631], [5.092049, 1.4955, 11.98044], [5.703225, 0.0, 1.455177], [4.31539, 0.0, 7.105986], [2.927555, 0.0, 12.756795], [11.667403, 1.4955, 1.429832], [10.279568, 1.4955, 7.080641], [8.891733, 1.4955, 12.73145], [9.335445, 0.0, 2.438894], [7.94761, 0.0, 8.089703], [6.559775, 0.0, 13.740512], [3.36895, 1.4955, 2.47609], [1.981115, 1.4955, 8.126899], [12.67928, 1.4955, 13.777708], [1.312607, 0.0, 3.176757], [12.010772, 0.0, 8.827566], [7.333702, 1.4955, 3.132539], [5.945867, 1.4955, 8.783348], [5.085658, 0.0, 4.227465], [3.697823, 0.0, 9.878274], [11.080932, 1.4955, 4.196901], [9.693097, 1.4955, 9.84771], [8.794591, 0.0, 5.011531], [7.406756, 0.0, 10.66234], [2.812464, 1.4955, 5.047173], [13.510629, 1.4955, 10.697982], [7.520319, 0.0, 1.791539], [6.132484, 0.0, 7.442348], [4.744649, 0.0, 13.093157], [1.484265, 1.4955, 1.780998], [12.18243, 1.4955, 7.431807], [10.794595, 1.4955, 13.082616], [3.199385, 0.0, 3.879684], [1.81155, 0.0, 9.530493], [9.195247, 1.4955, 3.841605], [7.807412, 1.4955, 9.492414], [10.659248, 0.0, 1.130581], [9.271413, 0.0, 6.78139], [7.883578, 0.0, 12.432199], [4.691093, 1.4955, 1.163034], [3.303258, 1.4955, 6.813843], [14.001423, 1.4955, 12.464652], [12.092674, 0.0, 4.498209], [10.704839, 0.0, 10.149018], [6.094059, 1.4955, 4.535748], [4.706224, 1.4955, 10.186557], [9.799686, 0.0, 17.607874], [8.417605, 0.0, 23.303532], [3.756686, 1.4955, 17.607874], [14.460605, 1.4955, 23.303532], [13.560637, 0.0, 18.414256], [12.178556, 0.0, 24.109914], [7.517637, 1.4955, 18.414256], [6.135556, 1.4955, 24.109914], [5.237679, 0.0, 19.473081], [15.941598, 0.0, 25.16874], [11.280679, 1.4955, 19.473081], [9.898598, 1.4955, 25.16874], [10.613065, 0.0, 14.476621], [9.230984, 0.0, 20.172279], [7.848903, 0.0, 25.867937], [4.570065, 1.4955, 14.476621], [15.273984, 1.4955, 20.172279], [13.891903, 1.4955, 25.867937], [14.376106, 0.0, 15.535446], [12.994025, 0.0, 21.231104], [11.611944, 0.0, 26.926763], [8.333106, 1.4955, 15.535446], [6.951025, 1.4955, 21.231104], [5.568944, 1.4955, 26.926763], [6.051058, 0.0, 16.341828], [4.668977, 0.0, 22.037486], [15.372896, 0.0, 27.733144], [12.094058, 1.4955, 16.341828], [10.711977, 1.4955, 22.037486], [9.329896, 1.4955, 27.733144], [15.445315, 0.0, 18.776462], [14.063234, 0.0, 24.472119], [9.402315, 1.4955, 18.776462], [8.020234, 1.4955, 24.472119], [12.491429, 0.0, 15.173241], [11.109348, 0.0, 20.868899], [9.727267, 0.0, 26.564558], [6.448429, 1.4955, 15.173241], [5.066348, 1.4955, 20.868899], [15.770267, 1.4955, 26.564558], [6.51108, 0.0, 18.115761], [5.128999, 0.0, 23.81142], [12.55408, 1.4955, 18.115761], [11.171999, 1.4955, 23.81142], [9.339663, 0.0, 15.833941], [7.957582, 0.0, 21.529599], [6.575501, 0.0, 27.225257], [3.296663, 1.4955, 15.833941], [14.000582, 1.4955, 21.529599], [12.618501, 1.4955, 27.225257]]}, "structure_after_relaxing_A": {"symbols": ["O", "O", "O", "O", "O", "O", "O", "O", "O", "O", "O", "O", "O", "O", "O", "O", "O", "O", "O", "O", "O", "O", "O", "O", "O", "O", "O", "O", "O", "O", "Al", "Al", "Al", "Ga", "Ga", "Ga", "Ga", "Ga", "Ga", "Ga", "Ga", "Ga", "Ga", "Ga", "Ga", "Ga", "Ga", "Ga", "Ga", "Ga", "O", "O", "O", "O", "O", "O", "O", "O", "O", "O", "O", "O", "O", "O", "O", "O", "O", "O", "O", "O", "O", "O", "O", "O", "O", "O", "O", "O", "O", "O", "Ga", "Ga", "Ga", "Ga", "Ga", "Ga", "Ga", "Ga", "Ga", "Ga", "Ga", "Ga", "Ga", "Ga", "Ga", "Ga", "Ga", "Ga", "Ga", "Ga"], "cell": [[12.086, 0.0, 0.0], [0.0, 2.991, 0.0], [5.16121, 0.0, 28.366168]], "positions": [[1.862887, -0.0, 0.615814], [12.552825, 0.0, 6.266323], [11.159892, 0.0, 11.920378], [7.858494, 1.4955, 0.67586], [6.479884, 1.4955, 6.329631], [5.095112, 1.4955, 11.985069], [5.696499, 0.0, 1.443137], [4.31539, 0.0, 7.105986], [2.93172, 0.0, 12.768766], [11.670432, 1.4955, 1.43354], [10.279568, 1.4955, 7.080641], [8.886963, 1.4955, 12.736529], [9.333631, 0.0, 2.435262], [7.94761, 0.0, 8.089703], [6.564372, 0.0, 13.75534], [3.370151, 1.4955, 2.474134], [1.981115, 1.4955, 8.126899], [12.679269, 1.4955, 13.779169], [1.313482, -0.0, 3.177112], [12.010772, 0.0, 8.827566], [7.331024, 1.4955, 3.130257], [5.945867, 1.4955, 8.783348], [5.08586, 0.0, 4.227294], [3.697823, 0.0, 9.878274], [11.080236, 1.4955, 4.197416], [9.693097, 1.4955, 9.84771], [8.794591, 0.0, 5.011531], [7.406281, 0.0, 10.664949], [2.812464, 1.4955, 5.047173], [13.514165, 1.4955, 10.701316], [7.515057, 0.0, 1.789262], [6.132484, 0.0, 7.442348], [4.753524, 0.0, 13.100126], [1.485655, 1.4955, 1.779318], [12.18243, 1.4955, 7.431807], [10.787261, 1.4955, 13.08607], [3.199955, -0.0, 3.877721], [1.81155, 0.0, 9.530493], [9.194538, 1.4955, 3.838404], [7.807412, 1.4955, 9.492414], [10.663011, -0.0, 1.129825], [9.271413, 0.0, 6.78139], [7.880108, 0.0, 12.436873], [4.682837, 1.4955, 1.149962], [3.303258, 1.4955, 6.813843], [14.004611, 1.4955, 12.46765], [12.092674, 0.0, 4.498209], [10.704428, 0.0, 10.149958], [6.094059, 1.4955, 4.535748], [4.707426, 1.4955, 10.188053], [9.792191, -0.0, 17.602996], [8.417605, 0.0, 23.303532], [3.761532, 1.4955, 17.605912], [14.460605, 1.4955, 23.303532], [13.560637, 0.0, 18.414256], [12.178551, 0.0, 24.101807], [7.517637, 1.4955, 18.414256], [6.137244, 1.4955, 24.11131], [5.237679, 0.0, 19.473081], [15.938385, -0.0, 25.164811], [11.280679, 1.4955, 19.473081], [9.901044, 1.4955, 25.170437], [10.617723, 0.0, 14.481766], [9.230984, 0.0, 20.172279], [7.855347, -0.0, 25.871909], [4.566263, 1.4955, 14.444553], [15.273984, 1.4955, 20.172279], [13.887664, 1.4955, 25.871356], [14.384221, 0.0, 15.544075], [12.994025, 0.0, 21.231104], [11.626367, -0.0, 26.92292], [8.320975, 1.4955, 15.522494], [6.951025, 1.4955, 21.231104], [5.55948, 1.4955, 26.917023], [6.04469, -0.0, 16.337751], [4.668977, 0.0, 22.037486], [15.357374, -0.0, 27.726105], [12.097512, 1.4955, 16.343446], [10.711977, 1.4955, 22.037486], [9.356365, 1.4955, 27.745902], [15.445315, 0.0, 18.776462], [14.058051, -0.0, 24.474232], [9.402315, 1.4955, 18.776462], [8.025166, 1.4955, 24.474933], [12.499995, 0.0, 15.179039], [11.109348, 0.0, 20.868899], [9.73964, 0.0, 26.573387], [6.431532, 1.4955, 15.166445], [5.066348, 1.4955, 20.868899], [15.762781, 1.4955, 26.556767], [6.509402, -0.0, 18.114601], [5.128999, 0.0, 23.81142], [12.555981, 1.4955, 18.11745], [11.171999, 1.4955, 23.81142], [9.331661, 0.0, 15.829648], [7.957582, 0.0, 21.529599], [6.566988, -0.0, 27.211278], [3.312346, 1.4955, 15.826537], [14.000582, 1.4955, 21.529599], [12.627367, 1.4955, 27.251528]]}}, "run_times": ["r²SCAN relaxation of a strained layer in the DFT code, 2 runs (20 atoms): 34 to 56 s each on 16 vCPUs (AMD EPYC, Intel Xeon).", "r²SCAN bands and permittivity of a strained layer in the DFT code, 2 runs (20 atoms): 67 to 128 s each on 16 vCPUs (AMD EPYC).", "r²SCAN, HSE06, dielectric-dependent hybrid and spin–orbit levels of a strained layer in the DFT code, 2 runs (20 atoms): 63 to 73 s each on 16 vCPUs (AMD EPYC).", "r²SCAN relaxation of the superlattice (100 atoms): 198 s on 16 vCPUs (Intel Xeon)."]}